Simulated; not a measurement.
{"formula": "La2NiO4", "space_group": "Cmce", "property": "band gap", "method": {"name": "HSE06, without phonons or spin–orbit coupling", "program": "dft", "known_error": "In our tests on 44 magnetic insulators of 3d metals, HSE06 missed the measured gap, mostly an edge of absorption, by 0.7 eV on average, and was usually too wide."}, "notes": ["Excitations within a partly filled d shell can absorb light far below this gap.", "Coordinates of k are in the reciprocal axes of the conventional cell.", "The remaining notes are on the crystal's structure and ground state.", "r²SCAN+U can choose the wrong magnetic order, or give one to a crystal that really has none."], "values": {"band_gap_eV": 3.42, "gap_type": "indirect", "valence_top_at": "zone-boundary point k = (0, 0, 0.5)", "conduction_bottom_at": "zone-boundary point k = (0, 1, 0)", "least_direct_gap_eV": 3.97, "least_direct_gap_at": "zone-boundary point k = (0, 1, 0)", "sizes_of_the_largest_moments_within_atomic_spheres_μB": {"Ni": 1.64}}, "measured": ["The measured optical gap is 4 eV, for charge-transfer excitations, at an unstated temperature, taken here to be of the form with space group Cmce (quoted by Homes et al., arXiv:cond-mat/0207003, 2002).", "A measured optical gap includes the effect of vibrations, which usually narrow it, by as much as 1 eV in the widest gaps. The exciton's binding lowers it too, and only some calculations include that. It can lie above a calculated one where the gap is indirect or forbidden, or where it is read from a Tauc plot, which depends on the kind of transition that is assumed.", "Measured: band gap 4.0 eV (charge-transfer gap from optical and X-ray absorption spectra).", "Measured: optical gap 4.0 eV (for charge-transfer excitations, at an unstated temperature).", "Measured: ordered moment 1.7 μB (for Ni, roughly, by neutron diffraction)."], "structure": {"cell": {"a": 5.475, "b": 12.445, "c": 5.609}, "sites": [["La", "8f", 0, 0.1366, 0.4873], ["Ni", "4a", 0, 0, 0], ["O", "8e", 0.25, 0.4866, 0.25], ["O", "8f", 0, 0.1778, 0.0526]], "relaxed_in": "r²SCAN+U (U = 2.4 eV on Ni)", "starting_structure": "a measured one from the Crystallography Open Database"}, "ground_state": {"method": "r²SCAN+U", "program": "dft", "energy_above_hull_meV_per_atom": 10, "band_gap_eV": 2.47, "magnetic_order": "antiferromagnetic"}, "run_times": {"this_property": ["HSE06 single point with band energies (14 atoms, 36 k-points, bands at 2 k-points, spin-polarised): 3.1 min on 16 vCPUs (Intel Xeon)."]}}